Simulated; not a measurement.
{"property": "XPS core-level shifts at a defect", "host": "4H-SiC", "formula": "SiC", "space_group": "P6_3mc", "defect": "S on a site of C next to Si on a site of C", "symbol": "S_C–Si_C(0)", "charge": 0, "series": ["Core-level shifts of S in 4H-SiC", "Core-level shifts of the host's atoms around a guest on a site of C next to Si on a site of C in 4H-SiC"], "method": "Every value is calculated by DFT, and not measured, in the plane-wave PAW program VASP 6.6.1. The cell has 160 sites, on a lattice from r²SCAN in our DFT code, with one mean-value k-point, a cutoff of 410 eV and the PAW files C, S_GW and Si_GW. The start is the lowest state of this charge in an earlier search of many sites, shapes and spins, in r²SCAN and HSE06. Its relaxation is in the meta-GGA r²SCAN, as a closed shell. That state's bonds, charges and core levels are used to choose at most three atoms, within 5.5 Å of the defect. On that structure, r²SCAN, the screened hybrid HSE06 and the GGA PBEsol give each one's binding energy as the difference of two total energies (ΔSCF), without and with a whole core hole. Its electron leaves the cell, the valence electrons relax, and the atoms and the other core electrons are held. The hole has no spin, and there is no spin–orbit coupling. Such an energy holds a constant of the PAW file, so only its shift is given, from a reference in the same supercell. Our own code aligns each cell with the perfect one by its far atoms' core levels, and takes out the potential of a charged defect's images, as Kumagai and Oba's point charges (Phys. Rev. B 89, 195205) in the crystal's calculated static permittivity. Bader charges are from critic2, with the smooth valence density summed in the whole density's basins, so they can differ from all-electron ones. The warm-ups start from neutral atoms' density, which in a charged cell draws a harmless warning from VASP's mixer (BRMIX).", "definitions": "A positive shift is to a higher binding energy. It's that between two peaks of one sample, with one Fermi level, in the limit of few defects. A defect that moves the Fermi level also moves all the peaks together, which isn't counted. A charged defect's own potential is counted, with no screening by free carriers or by a nearby defect of the other sign. The initial-state part is from the Kohn–Sham core level in the ground state, and the screening part is the rest, which is negative where the electrons screen the hole better than at the reference. The final state is the one that an SCF with a closed shell reached, and there are no satellites, widths or intensities. Few atoms lie beside a dilute defect, so a shift doesn't show that its peak could be seen. A small v is a vacancy.", "lab_check": "This method missed its lab check, whose mark was a mean miss of 25%. On 36 shifts of a host's atom with one or two known bonds changed, r²SCAN's mean miss was 0.63 eV, or 56% of the measured shifts' mean size (59% in HSE06 and 52% in PBEsol). Of the 34 that were measured at 0.3 eV or more, it gave 33 the right sign and 1 almost no shift, but it gave the smaller shift of Si–H in silicon the wrong sign. All are lines of O, C, Si, Ge or As, so no metal's line was checked, and none was measured at a lone defect in a bulk crystal. They are of the same bond at a surface, at an interface or in a film, where its strain, screening and charge differ. Our shift was too large in 13 of the 14 where our defect was charged (mostly O–H), and too small in 15 of the 22 where it was neutral. On 6 shifts between two forms of a guest, mostly in heavily doped or implanted samples, r²SCAN's mean miss was 2.55 eV (89%), with every sign right. Most of that miss is from two shifts in SiO₂ between forms of opposite charge, which it made about 2.5 times too large.", "known_error": "In our tests in r²SCAN, a cell about twice as large moved 35 shifts at 16 charged defects by a mean 0.02 eV (1.5% of their mean size) and at most 0.08, and 12 shifts at 6 neutral ones by a mean 0.04 eV (6%) and at most 0.15, at a deep defect in silicon. A cutoff of 600 eV with harder PAW files for the light elements moved 20 shifts by a mean 0.01 eV (0.7%). Like atoms' core levels in the perfect cells differ by up to 0.04 eV, and mostly by under 0.01, so a shift of under 0.1 eV means little. Searching 61 defects again, with three times the random moves, found a lower state at 7 of their 183 stable charges (4%).", "notes": ["In our tests on a few gas molecules, the frozen core of this PAW file for S made S 2p shifts about 6% larger than all-electron ΔSCF's in PySCF.", "In our tests on a few gas molecules, the frozen core of this PAW file for Si made Si 2p shifts about 10% larger than all-electron ΔSCF's in PySCF with bonds to F or Cl, and about 20% with bonds to O."], "lines": [{"line": "S 2p", "atom": "S1", "which": "the defect's own S", "neighbours_in_r²SCAN": "4 Si at 2.14 to 2.46 Å", "against": "the line of S_C(+2) in the same crystal", "shift_eV": {"r²SCAN": -1.42, "HSE06": -1.43, "PBEsol": -1.36}, "agreement_between_methods": "The three methods agree on the sign. They span 0.07 eV, or 5% of their mean size.", "parts_in_r²SCAN_eV": {"initial_state": -1.34, "screening": -0.08}, "alignment_and_images_included_in_r²SCAN_eV": -0.55, "reference_sites_in_r²SCAN": [{"neighbours": "4 Si at 2.18 to 2.19 Å", "Bader_charge_e": -1.59}]}, {"line": "Si 2p", "atom": "Si2", "which": "part of the defect itself, on no site of Si's own or sharing one", "neighbours_in_r²SCAN": "4 Si at 2.14 to 2.16 Å", "against": "the mean line of Si's sites in the perfect crystal", "shift_eV": {"r²SCAN": -2.82, "HSE06": -2.78, "PBEsol": -2.54}, "agreement_between_methods": "The three methods agree on the sign. They span 0.28 eV, or 10% of their mean size.", "parts_in_r²SCAN_eV": {"initial_state": -2.52, "screening": -0.3}, "alignment_and_images_included_in_r²SCAN_eV": 0.19, "reference_sites_in_r²SCAN": [{"share": 0.5, "neighbours": "4 C at 1.88 to 1.89 Å", "Bader_charge_e": 2.74, "shift_from_the_mean_eV": -0.02}, {"share": 0.5, "neighbours": "4 C at 1.89 to 1.90 Å", "Bader_charge_e": 2.73, "shift_from_the_mean_eV": 0.02}]}, {"line": "C 1s", "atom": "C17", "which": "of the C at and around the defect, the one with the largest initial-state shift, which is on or near a site of its own, 3.2 Å from the nearest part of the defect", "neighbours_in_r²SCAN": "4 Si at 1.84 to 1.90 Å", "against": "the line of C on the same kind of site in the perfect crystal", "shift_eV": {"r²SCAN": 0.32, "HSE06": 0.33, "PBEsol": 0.28}, "shift_from_the_mean_line_of_all_its_sites_eV": {"r²SCAN": 0.29, "HSE06": 0.3, "PBEsol": 0.25}, "agreement_between_methods": "The three methods agree on the sign. They span 0.05 eV, or 16% of their mean size.", "parts_in_r²SCAN_eV": {"initial_state": 0.35, "screening": -0.03}, "alignment_and_images_included_in_r²SCAN_eV": 0.19, "reference_sites_in_r²SCAN": [{"is_this_atom's": true, "share": 0.5, "neighbours": "4 Si at 1.88 to 1.90 Å", "Bader_charge_e": -2.73, "shift_from_the_mean_eV": -0.03}, {"share": 0.5, "neighbours": "4 Si at 1.89 Å", "Bader_charge_e": -2.73, "shift_from_the_mean_eV": 0.03}]}], "structure_in_r²SCAN": {"shape": "One S lies on a 4-fold site of C, with 4 Si at 2.14 to 2.46 Å. One Si lies on a 4-fold site of C, with 4 Si at 2.14 to 2.16 Å. Those two atoms are 3.22 Å apart. Of the host's other atoms, these have drawn together: Si–Si from 3.08 to 2.51 Å, Si–Si from 3.08 to 2.53 Å and Si–Si from 3.08 to 2.51 Å. The site of C that holds S is of kind 1 of 2, which has 4 Si at 1.88 to 1.90 Å in the perfect crystal. The site of C that holds Si is of kind 2 of 2, which has 4 Si at 1.89 Å in the perfect crystal.", "largest_force_eV_per_Å": 0.03, "triplet_above_the_closed_shell_at_this_structure_and_k_point_eV": 0.76, "nearest_and_most_shifted_atoms": {"columns": "atom, x, y and z (Å from the defect's middle), and initial-state shift (eV; C 1s, S 2p and Si 2p) from its own site in the perfect crystal, or for one of the defect's own atoms from its reference", "rows": ["S1 0.800 0.492 1.311 -1.34", "Si2 -0.800 -0.492 -1.310 -2.52", "Si3 1.003 0.551 -0.833 +0.06", "Si4 2.527 -0.603 1.955 +0.62", "Si5 -2.533 0.538 -0.572 -0.36", "Si6 -0.772 -2.510 -0.575 -0.35", "Si7 -0.774 -0.472 -3.466 -0.35", "Si8 -0.983 -0.607 1.918 +0.79", "Si9 0.771 2.821 2.096 -0.52", "C10 0.774 2.164 3.825 -0.11", "C11 2.373 3.100 1.196 -0.03", "C12 -0.831 3.079 1.201 -0.01", "C13 2.337 -0.492 3.783 +0.24", "C14 -0.791 -0.496 3.757 +0.35", "C15 3.889 0.409 1.232 +0.32", "C16 -2.353 -1.376 -3.865 +0.01", "C17 2.323 -2.285 1.238 +0.35"]}, "references": {"S_C(+2)": "One S lies on a 4-fold site of C, with 4 Si at 2.18 to 2.19 Å. The site of C that holds S is of kind 1 of 2, which has 4 Si at 1.88 to 1.90 Å in the perfect crystal."}, "primitive_cell_Å": ["3.0779 0.0000 0.0000", "-1.5390 2.6655 0.0000", "0.0000 0.0000 10.0772"], "supercell_matrix": [[0, 4, 0], [2, -1, -1], [-5, -2, 0]], "nearest_image_Å": 12.3}, "run_times": ["r²SCAN relaxation in VASP, with core levels and a triplet's single point, 2 runs (160 atoms): 292 to 473 s each on 16 vCPUs (AMD EPYC).", "r²SCAN relaxation of the perfect cell in VASP, with core levels and Bader charges (160 atoms): 369 s on 16 vCPUs (AMD EPYC).", "r²SCAN single point in VASP, and its Bader charges in critic2, 3 runs (160 atoms): 161 to 278 s each on 16 vCPUs (AMD EPYC).", "r²SCAN single points without a core hole and with each, in VASP, from a semilocal warm-up, 4 runs (160 atoms): 341 to 752 s each on 16 vCPUs (AMD EPYC).", "HSE06 single point without a core hole, in VASP, from a semilocal warm-up, 3 runs (160 atoms): 520 to 710 s each on 16 vCPUs (AMD EPYC, Intel Xeon).", "HSE06 single point with a core hole, in VASP, from a semilocal warm-up, 8 runs (160 atoms): 397 to 818 s each on 16 vCPUs (AMD EPYC, Intel Xeon).", "PBEsol single points without a core hole and with each, in VASP, from a semilocal warm-up, 4 runs (160 atoms): 191 to 362 s each on 16 vCPUs (AMD EPYC, Intel Xeon).", "PBEsol single point without a core hole, in VASP, from a semilocal warm-up (160 atoms): 72 s on 16 vCPUs (AMD EPYC)."]}